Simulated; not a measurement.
{"formula": "CuInGa4Se8", "space_group": "P-42m", "property": "surface energy and band edges", "of": {"face": "(1 0 3)", "termination": "half a plane of CuIn, with 2 Se at 0.28 Å beneath it as cut"}, "method": {"name": "r²SCAN+rVV10 on a slab", "program": "dft", "known_error": "In our r²SCAN tests on ten faces, ionisation energies were 0.8 eV too low on average and up to 1.7 (MgO and ZnO), and seven faces' affinities 0.4 eV off on average and up to 1.2; the surface energy is untested."}, "notes": ["The band edges given are the crystal's own.", "The surface stress is rough: in our test on one face of a metal, it went from 0.8 to 1.9 N/m with the mesh and the thickness.", "The cut leaves half of one plane on each side, and a face that ends in a whole plane can have very different values.", "The cut breaks 3.7 Ga–Se (2.39 to 2.48 Å), 1.8 Cu–Se (2.41 Å) and 1.8 In–Se (2.59 Å) bonds per nm², for the two new faces together.", "The slab is bare and stoichiometric. A learned potential (PET-OMat) chose its cut and starting positions, from which r²SCAN+rVV10 relaxed it, with its middle held. A reconstruction may have been missed.", "The remaining notes are on the crystal's structure and ground state.", "r²SCAN+rVV10 puts Cu's and Ag's filled d levels too high, so such a compound's gap is typically 0.6 to 1.1 eV too narrow, and can close."], "caution": "Some of these results are doubtful; see the notes after them.", "values": {"surface_energy_J_per_m2": 0.67, "ionisation_energy_eV": 5.26, "electron_affinity_eV": 4.53, "work_function_eV": 5.19, "gap_at_face_eV": 0.0, "tensile_surface_stress_averaged_over_directions_N_per_m": 0.2, "outer_atoms_move_out_from_slab_middle_A": {"Cu": -0.89, "In": -0.32}}, "structure": {"cell": {"a": 5.459, "c": 11.344}, "sites": [["Cu", "1a", 0, 0, 0], ["In", "1b", 0.5, 0.5, 0.5], ["Ga", "4m", 0, 0.5, 0.2376], ["Se", "4n", 0.2212, 0.2212, 0.3729], ["Se", "4n", 0.2634, 0.2634, 0.8862]], "relaxed_in": "r²SCAN+rVV10", "starting_structure": "a calculated one, made by putting other elements into a structure from the Materials Project or the Crystallography Open Database and relaxing it with the learned potential PET-OMat", "slab": {"atoms": 168, "thickness_A": 18.7, "surface_cell": {"a": 10.92, "b": 19.92, "gamma": 90.0}}}, "ground_state": {"method": "r²SCAN+rVV10", "program": "dft", "energy_above_hull_meV_per_atom": 8, "magnetic_order": "none"}, "notes_on_the_results": {"notes": ["Relaxing moves In atoms by up to 1.4 Å, so the values are of a face that has rearranged, and may no longer end as it was cut.", "The face has states of its own at the Fermi level. Moments or a larger reconstruction could open a gap and lower the energy.", "HSE06 wasn't run on this slab, and so gives no band edges, but it gives the crystal a gap of 1.40 eV.", "Another cut of this face gives 0.65 J/m²."]}, "run_times": {"this_property": ["The learned potential PET-OMat, first guess at the structure, which DFT may not use (14 atoms): 7 s on 4 vCPUs (Intel Xeon).", "The learned potential PET-OMat, screening and relaxations of candidate slabs, 3 runs (at most 128 atoms): from 78 s (1 face) to 8.1 min (13 faces) on 16 vCPUs, summing to 11 min.", "r²SCAN+rVV10 relaxation in a fixed cell, 8 runs (cell with vacuum): from 31 s (28 atoms, 15 k-points, 5 steps) to 9.6 min (112 atoms, 8 k-points, 4 steps) on 16 vCPUs, summing to 28 min.", "r²SCAN+rVV10 relaxation in a fixed cell (168 atoms, 8 k-points, cell with vacuum, 7 steps): 17 min on 32 vCPUs (Intel Xeon).", "r²SCAN+rVV10 single point, 12 runs: from 15 s (28 atoms, 54 k-points) to 8.4 min (168 atoms, 15 k-points, cell with vacuum) on 16 vCPUs, summing to 23 min.", "r²SCAN+rVV10 single point, 3 runs: from 49 s (14 atoms, 126 k-points) to 90 s (28 atoms, 6 k-points, cell with vacuum) on 4 vCPUs, summing to 3.2 min.", "r²SCAN+rVV10 single point with band energies, 3 runs (cell with vacuum): from 88 s (56 atoms, 18 k-points, bands at 18 k-points) to 4.0 min (84 atoms, 12 k-points, bands at 13 k-points) on 16 vCPUs (AMD EPYC), summing to 8.9 min.", "r²SCAN+rVV10 single point with band energies, 2 runs (14 atoms, bands at 1 k-point): 18 s (75 k-points) and 26 s (64 k-points) on 4 vCPUs.", "HSE06 single point with band energies (14 atoms, 75 k-points, bands at 3 k-points): 48 s on 16 vCPUs (AMD EPYC).", "HSE06 single point, 3 runs (cell with vacuum): from 98 s (28 atoms, 6 k-points) to 3.8 min (56 atoms, 3 k-points) on 16 vCPUs, summing to 8.1 min.", "Together these used 31 vCPU-hours.", "These runs were for 4 cuts of its faces together."]}}